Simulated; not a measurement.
{"formula": "Ca2In2S5", "space_group": "P-3m1", "property": "relaxed structure and formation energy", "method": {"name": "r²SCAN+rVV10", "program": "dft", "known_error": "On layered crystals in our tests, it missed measured formation enthalpies by 0.08 eV per atom and volumes by 1.9% on average. Its competing phases and elements may have used any of our builds. Put on one zero, their energies agreed within 0.13 meV per atom in nine of ten, but about one magnetic run in fifty ended in another state."}, "notes": ["The hull is built from a list of measured and predicted phases of these elements, in the same method. Most of those were relaxed by a learned potential and then loosely by DFT, which in a few left the potential's cell as it was.", "A label such as S1 counts that element's sites, in the structure's order.", "The formation energy is relative to fcc Ca, fcc In and orthorhombic S₈.", "Our list of phases has no other structure of this formula, so none was compared.", "The gap in r²SCAN+rVV10 is typically 20 to 30% too narrow, by our tests."], "structure": {"cell": {"a": 4.014, "c": 16.074}, "sites": [["Ca", "2d", "1/3", "2/3", 0.1024], ["In", "2d", "1/3", "2/3", 0.6567], ["S", "1a", 0, 0, 0], ["S", "2d", "1/3", "2/3", 0.4081], ["S", "2d", "1/3", "2/3", 0.8041]], "relaxed_in": "r²SCAN+rVV10", "before_relaxation": {"source": "a calculated one, made by putting other elements into a structure from the Materials Project or the Crystallography Open Database and relaxing it with the learned potential PET-OMat", "space_group": "P-3m1", "cell": {"a": 4.06, "c": 17.101}, "sites": [["Ca", "2d", "1/3", "2/3", 0.0965], ["In", "2d", "1/3", "2/3", 0.6765], ["S", "1a", 0, 0, 0], ["S", "2d", "1/3", "2/3", 0.3864], ["S", "2d", "1/3", "2/3", 0.816]]}}, "values": {"formation_energy_eV_per_atom": -1.494, "energy_above_hull_meV_per_atom": 40, "cohesive_energy_eV_per_atom": 4.28, "band_gap_eV": 1.11, "gap_is_direct": true, "least_direct_gap_eV": 1.11, "density_g_per_cm3": 3.48, "volume_Å3_per_atom": 24.92, "magnetic_order": "none", "dimensions_of_bonding": 2, "is_polar": false, "nearest_neighbours_Å": {"In–S": 2.37, "Ca–S": 2.76}, "neighbours": {"Ca": "6 S (3 at 2.76 and 3 at 2.84 Å) [CaS₆ octahedron]", "In": "4 S (1 at 2.37 and 3 at 2.54 Å) [InS₄ tetrahedron, angles 104 to 114°]", "S1": "6 Ca at 2.84 Å", "S2": "3 In at 2.54 Å", "S3": "1 In at 2.37 Å and 3 Ca at 2.76 Å"}, "lowest_mixture_of_other_formulas": [{"formula": "In2S3", "space_group": "I4_1/amd", "share_of_atoms": 0.556, "formation_energy_eV_per_atom": -0.772, "structure_is_from": "the Materials Project"}, {"formula": "CaS", "space_group": "Fm-3m", "share_of_atoms": 0.444, "formation_energy_eV_per_atom": -2.485, "structure_is_from": "the Materials Project"}], "energy_above_that_mixture_meV_per_atom": 40}, "notes_on_the_results": {"notes": ["DFT reaches this structure both by itself and after a learned potential has taken the relaxation's first steps. No distortion of lower symmetry was looked for, except any that an order of spins or orbitals brings, so the crystal may be unstable against one.", "Through its 6 S, Ca shares edges with 9 Ca, and corners with 3 Ca (Ca–S–Ca 180°) and 3 In. Through its 4 S, In shares corners with 3 Ca and 6 In (In–S–In 104°).", "The strongest bonds, judged by their lengths, form layers, and the shortest contact between those is S–S at 3.76 Å.", "No moments survive from a start with parallel spins.", "The band gap is direct, at Γ."]}, "run_times": {"relaxation_and_ground_state": ["r²SCAN+rVV10 single point, 2 runs (9 atoms, spin-polarised): 12 s (72 k-points) and 15 s (36 k-points) on 4 vCPUs (Intel Xeon).", "r²SCAN+rVV10 relaxation, 4 runs (9 atoms): from 7 s (225 k-points, 2 steps) to 33 s (36 k-points, 7 steps) on 4 vCPUs, summing to 66 s.", "r²SCAN+rVV10 single point with band energies, 2 runs (9 atoms, 72 k-points): 5 s (bands at 4 k-points) and 9 s (bands at 59 k-points) on 4 vCPUs.", "Together these used 7.1 vCPU-minutes."]}}